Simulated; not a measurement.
{"formula": "Nb2(PO4)3", "space_group": "Pbcn", "property": "relaxed structure and formation energy", "method": {"name": "r²SCAN", "program": "dft", "known_error": "On oxides and halides in our tests, it missed measured formation enthalpies by 0.07 eV per atom and volumes by 1% on average. Its competing phases and elements may have used any of our builds. Put on one zero, their energies agreed within 0.13 meV per atom in nine of ten, but about one magnetic run in fifty ended in another state."}, "notes": ["A learned potential took the relaxation's first steps, and DFT finished it. No distortion of lower symmetry was looked for, except any that an order of spins or orbitals brings, so the crystal may be unstable against one.", "The hull is built from a list of measured and predicted phases of these elements, in the same method. Most of those were relaxed by a learned potential and then loosely by DFT, which in a few left the potential's cell as it was.", "In our tests the cohesive energies of 22 transition metals missed by 0.4 eV per atom on average, and a compound carries its elements' errors in proportion.", "The states at the Fermi level are averaged over about 0.1 eV.", "A label such as P1 counts that element's sites, in the structure's order.", "The formation energy is relative to bcc Nb, black P (measured enthalpies usually start from red P or else from white P, which lies higher) and O₂ molecules.", "Without a U, r²SCAN can turn an insulating oxide or halide with moments into a metal.", "r²SCAN can give a metal moments that are too large, or that the real one lacks, and can choose the wrong order."], "caution": "Some of these results are doubtful; see the notes after them.", "values": {"formation_energy_eV_per_atom": -2.593, "energy_above_hull_meV_per_atom": 0, "cohesive_energy_eV_per_atom": 5.95, "band_gap_eV": 0.0, "states_at_fermi_level_per_eV_per_atom": 0.18, "unenhanced_sommerfeld_coefficient_mJ_per_K2_per_mol_of_atoms": 0.41, "density_g_per_cm3": 3.3, "volume_Å3_per_atom": 13.92, "magnetic_order": "ferromagnetic", "kind_of_order_is_decided_in_this_method": false, "net_moment_μB_per_formula_unit": 1.0, "dimensions_of_bonding": 3, "is_polar": false, "nearest_neighbours_Å": {"P–O": 1.52, "Nb–O": 1.96}, "neighbours": {"Nb": "6 O at 1.96 to 2.02 Å [NbO₆ octahedron, angles 87 to 94°]", "P1 and P2": "4 O at 1.52 to 1.54 Å", "O1, O2, O3, O4, O5 and O6": "1 P at 1.52 to 1.54 Å and 1 Nb at 1.96 to 2.02 Å (P–O–Nb 143 to 175°)"}, "lowest_mixture_of_other_formulas": [{"formula": "Nb5O2(PO4)7", "space_group": "C2/c", "share_of_atoms": 0.988, "formation_energy_eV_per_atom": -2.613}, {"formula": "P", "share_of_atoms": 0.012}], "energy_above_that_mixture_meV_per_atom": -11}, "measured": ["Measured on Nb2P3O12 (R-3c): volume 14.21 Å³/atom (diffraction)."], "structure": {"cell": {"a": 12.115, "b": 8.802, "c": 8.875}, "sites": [["Nb", "8d", 0.1186, 0.2474, 0.0356], ["P", "4c", 0, 0.9702, 0.25], ["P", "8d", 0.1445, 0.3955, 0.3837], ["O", "8d", 0.0327, 0.3266, 0.4252], ["O", "8d", 0.0616, 0.1317, 0.8606], ["O", "8d", 0.0845, 0.0703, 0.169], ["O", "8d", 0.1434, 0.4335, 0.9076], ["O", "8d", 0.1716, 0.3615, 0.2189], ["O", "8d", 0.2324, 0.3236, 0.487]], "relaxed_in": "r²SCAN", "before_relaxation": {"source": "a calculated one from the Materials Project", "space_group": "P2_1/c", "cell": {"a": 8.886, "b": 8.916, "c": 15.247, "beta": 125.48}, "sites": [["Nb", "4e", 0.1322, 0.0316, 0.3827], ["Nb", "4e", 0.3667, 0.0334, 0.1175], ["P", "4e", 0.0335, 0.7495, 0.5024], ["P", "4e", 0.2481, 0.1115, 0.8559], ["P", "4e", 0.4659, 0.609, 0.8564], ["O", "4e", 0.0132, 0.6643, 0.0826], ["O", "4e", 0.0593, 0.6432, 0.9331], ["O", "4e", 0.0839, 0.0147, 0.7687], ["O", "4e", 0.1403, 0.1543, 0.0742], ["O", "4e", 0.1973, 0.2202, 0.3366], ["O", "4e", 0.207, 0.6505, 0.5673], ["O", "4e", 0.2951, 0.5931, 0.8581], ["O", "4e", 0.2984, 0.0638, 0.9667], ["O", "4e", 0.358, 0.06, 0.5357], ["O", "4e", 0.4129, 0.0858, 0.8496], ["O", "4e", 0.4406, 0.5068, 0.7669], ["O", "4e", 0.4836, 0.7254, 0.334]]}}, "notes_on_the_results": {"notes": ["The crystal's relaxation began in space group P2_1/c with 68 atoms in the primitive cell, and ended within 0.03 Å of the higher symmetry of space group Pbcn.", "Through its 6 O, Nb shares corners with 6 P. Through its 4 O, each P shares corners with 4 Nb.", "Another structure of this formula, a measured one (COD 1001855) in space group R-3c, lies 2 meV per atom below the crystal, which counts as a tie, and its volume is about 4% larger.", "The magnetic order is undecided, since the lowest states are too close to rank with confidence.", "Its Fermi level lies about 0.3 eV above a gap of about 3.4 eV, with 4 electrons between them for every 68 atoms."]}, "run_times": {"relaxation_and_ground_state": ["The learned potential PET-MAD, first guess at the structure, which DFT may not use (68 atoms): 20 s on 4 vCPUs (Intel Xeon).", "r²SCAN single point, 15 runs: from 16 s (68 atoms, 24 k-points, light settings) to 6.0 min (136 atoms, 48 k-points, spin-polarised) on 16 vCPUs, summing to 18 min.", "r²SCAN relaxation, 7 runs: from 72 s (68 atoms, 48 k-points, 9 steps) to 28 min (136 atoms, 24 k-points, spin-polarised, 20 steps) on 16 vCPUs, summing to 61 min.", "r²SCAN single point with band energies, 2 runs (68 atoms, 96 k-points, spin-polarised): 2.0 min (bands at 20 k-points) and 3.1 min (bands at 91 k-points) on 16 vCPUs (AMD EPYC).", "Together these used 22 vCPU-hours."]}}